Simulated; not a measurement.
{"formula": "KPbTbBr6", "space_group": "P-31c", "property": "relaxed structure and formation energy", "method": {"name": "r²SCAN+rVV10", "program": "Our DFT code, and our DFT code for spin–orbit coupling"}, "notes": ["A learned potential took the relaxation's first steps, and DFT finished it. No distortion of lower symmetry was looked for, except any that an order of spins or orbitals brings, so the crystal may be unstable against one.", "The values with spin–orbit coupling rest on a further run, with no atom moved. All the others leave it out. In our tests on four compounds of Pb, formation energies lay 0.12 eV per atom below measured enthalpies on average without the coupling, and 0.03 below with it.", "The hull is built from a list of measured and predicted phases of these elements, in the same method. Most of those were relaxed by a learned potential and then loosely by DFT, which in a few left the potential's cell as it was.", "Our list of phases has no other structure of this formula, so none was compared.", "Tb is calculated as trivalent, with its 4f electrons held in the core, so their moment and levels are left out. Its PAW file is pslibrary's, regenerated with an added f projector that was set by agreement with VASP.", "The gap in r²SCAN+rVV10 is usually too narrow, but the 4f levels that are left out, above all Pr's and Tb's, can really lie inside a wide gap, and make the real one narrower still.", "With spin–orbit coupling a gap in r²SCAN+rVV10 is usually too narrow, so it needn't be nearer the real one than the gap without."], "values": {"formation_energy_eV_per_atom": -1.735, "energy_above_hull_meV_per_atom": 31, "band_gap_eV": 4.5, "gap_is_direct": false, "least_direct_gap_eV": 4.6, "density_g_per_cm3": 4.45, "volume_Å3_per_atom": 36.69, "magnetic_order_without_4f_moments": "none", "formation_energy_with_spin_orbit_eV_per_atom": -1.702, "band_gap_with_spin_orbit_eV": 3.65, "least_direct_gap_with_spin_orbit_eV": 3.69, "dimensions_of_bonding": 3, "is_polar": false, "nearest_neighbours_Å": {"Tb–Br": 2.81, "Pb–Br": 3.02, "K–Br": 3.24}, "neighbours": {"K": "6 Br at 3.24 Å [KBr₆ octahedron, angles 86 to 94°]", "Pb": "6 Br at 3.02 Å [PbBr₆ octahedron, angles 80 to 94°]", "Tb": "6 Br at 2.81 Å [TbBr₆ octahedron, angles 87 to 94°]", "Br": "1 Tb at 2.81 Å, 1 Pb at 3.02 Å and 1 K at 3.24 Å"}, "lowest_mixture_of_other_formulas": [{"formula": "K2TbBr5", "space_group": "Pnma", "share_of_atoms": 0.444, "formation_energy_eV_per_atom": -2.114, "structure_is_by_analogy": true}, {"formula": "PbBr2", "space_group": "Pnma", "share_of_atoms": 0.333, "formation_energy_eV_per_atom": -1.055, "structure_is_from": "the Materials Project"}, {"formula": "TbBr3", "space_group": "Cmcm", "share_of_atoms": 0.222, "formation_energy_eV_per_atom": -2.14, "structure_is_by_analogy": true}], "energy_above_that_mixture_meV_per_atom": 31}, "structure": {"cell": {"a": 7.546, "c": 13.395}, "sites": [["K", "2b", 0, 0, 0], ["Pb", "2c", "1/3", "2/3", 0.25], ["Tb", "2d", "2/3", "1/3", 0.25], ["Br", "12i", 0.0215, 0.374, 0.6282]], "relaxed_in": "r²SCAN+rVV10", "before_relaxation": {"source": "a calculated one from the Alexandria database", "space_group": "P-31c", "cell": {"a": 7.638, "c": 14.29}, "sites": [["K", "2b", 0, 0, 0], ["Pb", "2c", "1/3", "2/3", 0.25], ["Tb", "2d", "2/3", "1/3", 0.25], ["Br", "12i", 0.0225, 0.3748, 0.635]]}}, "notes_on_the_results": {"notes": ["Through its 6 Br, Pb shares edges with 3 Tb. Through its 6 Br, Tb shares edges with 3 Pb. That count leaves out K.", "The formation energy is relative to bcc K, fcc Pb, hcp Tb (with weak ferromagnetic 5d moments in r²SCAN+rVV10; another order or stacking of that metal may lie slightly lower) and solid Br₂.", "Formation energies here have false steps from one lanthanide to the next. The energy above the hull mostly cancels these steps. These calculations overstate the lanthanides' contraction. In our r²SCAN tests against measured cells, insulators' volumes were typically 2% too large with Pr or Nd and 1 to 2% too small with Dy to Tm, against 0.5% too large with Y, La or Lu.", "No moments survive from a start with parallel spins.", "The band gap is indirect, from a point near k = (0.36, −0.18, 0.11) to Γ. The least direct gap lies at a point near k = (0.24, 0.24, 0.22). Here k is in the reciprocal axes of the conventional cell.", "The earlier builds can't add it with PAW files that hold 4f electrons in the core. The two runs' gaps are 3.65 eV with the coupling and 4.50 eV without it, and the gap that is given adds that change to the ground state's own."], "on_the_method": {"known_error": "On compounds with a large volume per atom in our tests, it missed measured formation enthalpies by 0.06 eV per atom and volumes by 1.7% on average. Its competing phases and elements may have used any of our builds. Put on one zero, their energies agreed within 0.13 meV per atom in nine of ten, but about one magnetic run in fifty ended in another state."}}, "run_times": {"relaxation_and_ground_state": ["The learned potential PET-OMat, first guess at the structure, which DFT may not use (18 atoms): 13 s on 4 vCPUs (Intel Xeon).", "Our DFT code, r²SCAN+rVV10 single point (18 atoms, 18 k-points, spin-polarised): 36 s on 4 vCPUs (Intel Xeon).", "Our DFT code, r²SCAN+rVV10 relaxation, 2 runs (18 atoms): 8 s (18 k-points, 7 steps) and 9 s (75 k-points, 2 steps) on 16 vCPUs.", "Our DFT code, r²SCAN+rVV10 single point with band energies, 2 runs (18 atoms, 18 k-points): 13 s (bands at 27 k-points) and 15 s (bands at 30 k-points) on 16 vCPUs (Intel Xeon).", "Our DFT code, r²SCAN+rVV10 single point with band energies (18 atoms, 12 k-points, bands at 11 k-points): 22 s on 16 vCPUs (Intel Xeon).", "Our DFT code, r²SCAN+rVV10+SOC single point with band energies (18 atoms, 12 k-points, bands at 11 k-points, with a search for the band edges over many further k-points): 46 s on 16 vCPUs (Intel Xeon).", "Together these used 33 vCPU-minutes."]}}